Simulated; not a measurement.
{"formula": "C12H12CdN10O2", "space_group": "P2_1/c", "property": "band gap", "method": {"name": "HSE06, without phonons or spin–orbit coupling, but for the values that name the coupling", "program": "dft", "known_error": "In our tests on crystals other than halides to which it gave 4 to 6 eV, HSE06 missed 14 measured band gaps by 0.4 eV on average, nearly always too narrow, and 28 edges of absorption by as much, either way."}, "notes": ["Coordinates of k are in the reciprocal axes of the conventional cell."], "structure": {"cell": {"a": 8.378, "b": 7.865, "c": 12.988, "beta": 124.41}, "sites": [["Cd", "2a", 0, 0, 0], ["C", "4e", 0.2191, 0.0469, 0.3236], ["C", "4e", 0.3367, 0.7173, 0.1434], ["C", "4e", 0.3608, 0.6593, 0.4927], ["C", "4e", 0.3977, 0.1388, 0.3685], ["C", "4e", 0.4745, 0.2514, 0.9704], ["C", "4e", 0.4986, 0.1211, 0.3128], ["O", "4e", 0.1625, 0.2413, 0.5619], ["N", "4e", 0.0161, 0.0658, 0.6819], ["N", "4e", 0.0396, 0.099, 0.7884], ["N", "4e", 0.1063, 0.5294, 0.7119], ["N", "4e", 0.144, 0.0255, 0.3901], ["N", "4e", 0.2689, 0.6709, 0.5497], ["H", "4e", 0.1544, 0.1599, 0.5007], ["H", "4e", 0.1225, 0.177, 0.6089], ["H", "4e", 0.2563, 0.7071, 0.1856], ["H", "4e", 0.3003, 0.5701, 0.4158], ["H", "4e", 0.4044, 0.2346, 0.0187], ["H", "4e", 0.4488, 0.035, 0.2355]], "relaxed_in": "r²SCAN+rVV10", "starting_structure": "a measured one from the Crystallography Open Database"}, "values": {"band_gap_eV": 4.37, "gap_type": "direct", "valence_top_at": "zone-boundary point k = (0.5, 0, 0)", "conduction_bottom_at": "zone-boundary point k = (0.5, 0, 0)", "least_direct_gap_eV": 4.37, "band_gap_with_spin_orbit_eV": 4.37}, "ground_state": {"method": "r²SCAN+rVV10", "program": "dft", "energy_above_hull_meV_per_atom": 224, "band_gap_eV": 3.57, "magnetic_order": "none"}, "notes_on_the_results": {"notes": ["Spin–orbit coupling doesn't change the gap in r²SCAN on this structure, and so is taken not to change HSE06's."]}, "run_times": {"this_property": ["HSE06 single point with band energies (74 atoms, 8 k-points, bands at 4 k-points): 46 s on 16 vCPUs (AMD EPYC).", "r²SCAN single point, 2 runs (74 atoms): 10 s (18 k-points) and 22 s (60 k-points) on 16 vCPUs (AMD EPYC).", "r²SCAN single point with band energies, 2 runs (74 atoms, 18 k-points): 13 s (bands at 5 k-points) and 32 s (bands at 60 k-points) on 16 vCPUs (AMD EPYC).", "r²SCAN+SOC single point with band energies (74 atoms, 18 k-points, with a search for the band edges over many further k-points): 43 s on 16 vCPUs (AMD EPYC).", "Together these used 44 vCPU-minutes.", "Of these, the runs added for a study of the band edges with spin–orbit coupling (methods run: r²SCAN, r²SCAN+SOC) used 32 vCPU-minutes.", "A calculation may also rest on runs that weren't added for it."]}}